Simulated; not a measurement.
{"formula": "TaMn2Pd8", "space_group": "C2/m", "property": "Bader charges", "method": {"name": "r²SCAN, with Bader's analysis of the density", "program": "our DFT code", "known_error": "In our tests on over 100 crystals, our DFT code's and VASP's mean charges of an element differed by 0.01 e in the median, and by about 0.3 e at most, in perchlorates, where our DFT code's match a calculation with all the electrons."}, "notes": ["Sites are numbered by element in the order of the structure's list, and are given only where an element's atoms differ by 0.05 e or more.", "A Bader charge is not an oxidation state: in a salt it's usually smaller, and in an alloy it also counts how the atoms share the space.", "Our own script averages the atoms' charges, and gives any maximum of the density on a bond between two like atoms of a non-metal or metalloid to those atoms.", "Electrons between the atoms, as in an electride, count as an atom's unless the density has a maximum there.", "The values leave out spin–orbit coupling.", "The remaining notes are on the crystal's structure and ground state.", "r²SCAN can give a metal moments that are too large, or that the real one lacks, and can choose the wrong order."], "values": {"mean_charges_e": {"Ta": 1.65, "Mn": 0.87, "Pd": -0.42}, "charges_of_unlike_sites_e": {"Pd1": -0.44, "Pd2": -0.41, "Pd3": -0.48, "Pd4": -0.36}, "mean_basin_volumes_Å3": {"Ta": 12.8, "Mn": 11.3, "Pd": 16.2}}, "structure": {"cell": {"a": 14.024, "b": 3.959, "c": 6.2, "beta": 106.19}, "sites": [["Ta", "2a", 0, 0, 0], ["Mn", "4i", 0.2765, 0, 0.3569], ["Pd", "4i", 0.0951, 0, 0.4509], ["Pd", "4i", 0.1806, 0, 0.9176], ["Pd", "4i", 0.3626, 0, 0.8164], ["Pd", "4i", 0.4562, 0, 0.2711]], "relaxed_in": "r²SCAN", "starting_structure": "a calculated one from the Alexandria database"}, "ground_state": {"method": "r²SCAN", "program": "our DFT code", "energy_above_hull_meV_per_atom": 60, "magnetic_order": "antiferromagnetic"}, "run_times": {"this_property": ["Our DFT code, r²SCAN single point with Bader charges (22 atoms, 320 k-points, spin-polarised): 3.0 min on 16 vCPUs (Intel Xeon)."]}}